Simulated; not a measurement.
{"material": "Pm-3m TbMg(100) on I4/mmm Mn₃Ga(001)", "family": "joints between two conductors", "design": {"substrate": "Mn3Ga", "film": "TbMg", "fit": 1}, "method": "One abrupt interface between two stoichiometric slabs in vacuum, at 0 K, with the film strained to the substrate. Indices are on the axes of each space group's standard setting. Each crystal was relaxed beforehand in r²SCAN+rVV10 in VASP. The learned potential PET-MAD ranked its faces and endings, and with D3 chose the arrangement, and but for magnetic metals and some other magnets set the film's thinning and inner displacements and each slab's far face, which DFT holds as they are. r²SCAN+rVV10 in our DFT code (PAW, 480 eV, dipole correction) relaxed up to 6 Å on each side of the interface, and the same atoms of each slab alone, for up to three pairs of endings. The values are those of the pair with the highest work of separation less the cost of its two cuts, which is the potential's less what the bare slabs gain in DFT.", "check_against_measurements": {"summary": "The works were compared with published values for 30 pairs. The 6 pairs of solid elements, whose values rest on estimated surface energies, were 0.27 J/m² off (root mean square), but the 24 of a metal on a carbide, nitride or boride, mostly measured as liquid drops and then raised by 28% (the median by which the solid metals' calculated surface energies exceed their liquids' measured surface tensions), were 1.3 J/m² too high on average, and their differences hardly beat predicting none (1.15 against 1.26 J/m²). The work functions of 41 faces, nearly all of elements, were 0.31 eV off, and 0.11 eV too low on average. Works between other compounds, and the distance, are unchecked. About a fifth of the library was added after this comparison: most of its magnets, ordered alloys and semimetals, every crystal of over 24 atoms, and those with Pr, Nd or a noble gas.", "properties": {"work of separation": {"bar": "missed, with an error in a change of 1.18 J/m², against a bar of 0.45 and 1.44 for predicting no change", "least_change_taken_as_resolved": "1.45 J/m²"}, "contact potential": {"bar": "missed, with an error in a change of 0.41 eV, against a bar of 0.30 and 0.82 for predicting no change", "least_change_taken_as_resolved": "0.45 eV"}}}, "known_limit": "Where our DFT code holds a lanthanide's 4f shell in the core, it uses pslibrary's PAW files with an added f projector. That projector was set by agreement with VASP, so a repeat in VASP isn't wholly independent.", "warnings": ["r²SCAN often makes a magnetic metal's moments too large, as it may Mn₃Ga's.", "The 4f electrons of Tb are held in the core, as for a trivalent atom, by pslibrary's PAW files with an added f projector that was set by agreement with VASP.", "Nothing tests how far the two crystals would react in time, or whether this interface could be grown. Other faces, endings or oxygen contents can give very different values."], "substrate": {"formula": "Mn3Ga", "space_group": "I4/mmm", "lattice_lengths_A": [3.802, 3.802, 7.279], "face": "(001)", "cells_in_the_ending": 1, "outer_planes_before_relaxing": "Mn₂, MnGa at 1.8 Å", "on_the_relaxed_bare_face": "each element's outermost atom lies at a depth of 0.0 Å for Mn and 2.0 Å for Ga", "bare_work_function_eV": 4.28}, "film": {"formula": "TbMg", "space_group": "Pm-3m", "lattice_lengths_A": [3.788, 3.788, 3.788], "face": "(100)", "cells_in_the_ending": 1, "outer_planes_before_relaxing": "Tb, Mg at 1.9 Å", "on_the_relaxed_bare_face": "each element's outermost atom lies at a depth of 0.0 Å for Tb and 1.8 Å for Mg", "note": "The lattice lengths are the unstrained crystal's, and the bare levels the strained film's.", "bare_work_function_eV": 2.9}, "fit": "1 cell of TbMg(100) on 1 of Mn₃Ga(001), with [001] along [100], in 14.5 Å² and 24 atoms; the film is strained by +0.4% and +0.4% in the plane and −0.3% along its normal", "values": {"work_of_separation_J_per_m2": 2.54, "shortest_distance_across_A": 3.08, "contact_potential_eV": -1.38}, "standard_errors": {}, "definitions": {"work_of_separation_J_per_m2": "The energy to part the interface into two relaxed slabs, with the film still strained.", "shortest_distance_across_A": "The shortest distance between an atom of the substrate and one of the film.", "contact_potential_eV": "The film's work function less the substrate's, on the bare faces that join."}, "search": ["the learned potential PET-MAD, with D3's dispersion, relaxed 32 placings of 4 pairs of endings, and has a work of separation of 3.01 J/m² for this one", "Mn₃Ga ends, before relaxing and in one cell of its face, in Mn₂, MnGa at 1.8 Å", "TbMg ends, before relaxing and in one cell of its face, in Tb, Mg at 1.9 Å", "the potential has no spin, and was given V in place of Mn and Y in place of Tb", "in the search, magnetic Mn₃Ga kept its bulk's structure throughout"], "other_endings": ["in the same DFT with Mn₃Ga ending in MnGa, Mn₂ at 1.8 Å, which ranks 0.33 J/m² behind: contact potential −1.45 eV and work of separation 2.24 J/m², with a bare work function of 4.35 eV for Mn₃Ga and Tb–Ga nearest across (its joined cell's furthest atom, of Ga, moved 0.05 Å)", "in the same DFT with TbMg ending in Mg, Tb at 1.9 Å, which ranks 0.39 J/m² behind: contact potential −0.68 eV and work of separation 2.15 J/m², with a bare work function of 3.60 eV for TbMg and Mg–Mn nearest across (its joined cell's furthest atom, of Mg, moved 0.26 Å)"], "bonding": "shortest distance across 3.08 Å (Tb–Mn, the film's atom first); contacts within 1.17 times their covalent radii and 0.7 Å of both atoms' shortest: Tb–Mn 27.7 per nm² at 3.08–3.18 Å", "magnetism": ["bulk Mn₃Ga is ferrimagnetic, with 3.7 µB on Mn (opposed) and 2.9 µB on Mn and 2.0 µB for each formula unit, which came lowest from 10 collinear starts in VASP's r²SCAN before it was relaxed, by 82 meV for each magnetic atom; longer and non-collinear orders weren't tried, and the real crystal's may differ", "in our DFT code's spheres, which differ from VASP's, its magnetic atoms nearest the interface have 3.6 µB on Mn, against 4.0 µB on Mn at the bare face; inside the slab they have 2.9 to 3.6 µB on Mn", "with spins started as in the bulk, the joined cell has 8.4 µB, and its parts 10.1"], "moments_of_the_structures_atoms_bohr_magnetons": [-3.95, 0.06, 2.8, 2.8, -3.58, -0.08, 2.93, 2.93, -3.6, -0.09, 2.71, 2.71, -3.68, -0.08, 3.64, 3.63, -0.01, 0.1, -0.02, -0.12, -0.01, 0.1, 0.01, -0.29], "structure": {"cell_A": [[3.802, 0.0, 0.0], [0.0, 3.802, 0.0], [0.0, 0.0, 43.2]], "symbols": "Mn Ga Mn Mn Mn Ga Mn Mn Mn Ga Mn Mn Mn Ga Mn Mn Mg Tb Mg Tb Mg Tb Mg Tb", "substrate_atoms": 16, "positions_from_the_learned_potential_A": [[0.0, 0.0, 7.23], [1.9, 1.9, 7.23], [0.0, 1.9, 9.05], [1.9, 0.0, 9.05], [1.9, 1.9, 10.87], [0.0, 0.0, 10.87], [1.9, 0.0, 12.69], [0.0, 1.9, 12.69], [0.0, 0.0, 14.51], [1.9, 1.9, 14.51], [0.0, 1.9, 16.33], [1.9, 0.0, 16.33], [1.9, 1.9, 18.15], [0.0, 0.0, 18.15], [1.9, 0.0, 19.97], [0.0, 1.9, 19.97], [1.93, 2.01, 35.97], [0.03, 0.11, 34.03], [1.93, 2.01, 32.12], [0.03, 0.11, 30.25], [1.93, 2.01, 28.36], [0.03, 0.11, 26.48], [1.93, 2.0, 24.64], [0.03, 0.09, 22.54]], "relaxed_positions_A": [[0.0, 0.0, 7.23], [1.9, 1.9, 7.23], [0.0, 1.9, 9.05], [1.9, 0.0, 9.05], [1.9, 1.9, 10.87], [0.0, 0.0, 10.87], [1.9, 0.0, 12.69], [0.0, 1.9, 12.69], [0.0, 0.0, 14.51], [1.9, 1.9, 14.51], [-0.0, 1.9, 16.32], [1.9, 0.0, 16.32], [1.9, 1.9, 18.17], [0.0, 0.0, 18.08], [1.9, -0.0, 20.02], [-0.0, 1.9, 20.02], [1.93, 2.01, 35.91], [0.03, 0.11, 33.97], [1.93, 2.01, 32.06], [0.03, 0.11, 30.18], [1.93, 2.01, 28.3], [0.03, 0.11, 26.41], [1.93, 2.0, 24.56], [0.03, 0.09, 22.5]], "largest_force_eV_per_A": 0.04}, "run_times": ["structure search with the learned potential PET-MAD and D3 (24 atoms): 65 s on 16 vCPUs (AMD EPYC).", "r²SCAN+rVV10 relaxation of a slab in our DFT code (24 atoms): 636 s on 16 vCPUs (AMD EPYC).", "r²SCAN+rVV10 single point of a slab in our DFT code, 2 runs (24 atoms): 389 to 434 s each on 16 vCPUs (AMD EPYC).", "r²SCAN+rVV10 relaxation of a slab in our DFT code, 5 runs (8 to 24 atoms): 19 to 230 s each on 16 vCPUs (AMD EPYC, Intel Xeon).", "r²SCAN+rVV10 single point of a slab in our DFT code, 5 runs (8 to 24 atoms): 7 to 138 s each on 16 vCPUs (AMD EPYC).", "r²SCAN+rVV10 relaxation of a slab in our DFT code (24 atoms): 1,463 s on 16 vCPUs (AMD EPYC)."]}